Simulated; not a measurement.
{"formula": "MnIr2Pt", "space_group": "P4/mmm", "property": "orbital make-up of the electronic states", "method": {"name": "r²SCAN, with Löwdin's projections of the states", "program": "our DFT code", "known_error": "In our tests on 61 crystals, our DFT code and VASP agreed within 0.05 eV on a centre and 1 point on a share nine times in ten, but another choice of orbitals often changes a share by 10 to 60% of itself, and typically moves a centre by 0.1 eV, or by 0.3 for an early metal's d and 0.7 for a metal's p."}, "notes": ["Our DFT code projects the states on free atoms' orbitals, made orthogonal by Löwdin's method, and our own script averages over energy, so counts and shares are approximate.", "A shell's centre is the mean energy of the middle 80% of its filled states, over all its element's atoms, and its marks are the means around their 10% and 90% points. Its count includes its share of the bonds, so a formally empty shell has one too.", "Energies are from the Fermi level, and states are counted down to −12 eV. A shell may have gaps between its marks, so its centre is a mean and needn't be a level. Weight in a distant band can pull a mark far out, and the centre too.", "Densities of states are of both spins, and are converged to about 5%, except beside narrow peaks and in dips. Those at the Fermi level are averaged over about 0.1 eV, so beside a steep edge they take in its tail.", "The rest of the states lies in shells that aren't named, such as most elements' outer s, or in no orbital, as between the atoms. Most metals' empty p shells aren't projected on, so their neighbours' counts and shares take in part of that weight.", "These states are calculated without spin–orbit coupling, which would split Ir 5d and Pt 5d.", "The remaining notes are on the crystal's structure and ground state.", "r²SCAN can give a metal moments that are too large, or that the real one lacks, and can choose the wrong order."], "structure": {"cell": {"a": 3.857, "c": 3.833}, "sites": [["Mn", "1a", 0, 0, 0], ["Ir", "2e", 0, 0.5, 0.5], ["Pt", "1c", 0.5, 0.5, 0]], "relaxed_in": "r²SCAN", "starting_structure": "a calculated one from the Alexandria database"}, "values": {"filled_shells": {"Mn 3d": {"electrons_per_atom": 5.5, "centre_eV": -2.84, "lower_mark_eV": -5.4, "upper_mark_eV": -0.8}, "Ir 5d": {"electrons_per_atom": 8.0, "centre_eV": -3.22, "lower_mark_eV": -6.1, "upper_mark_eV": -0.7}, "Pt 5d": {"electrons_per_atom": 8.8, "centre_eV": -4.16, "lower_mark_eV": -6.3, "upper_mark_eV": -1.3}}, "states_at_the_fermi_level_per_eV_per_atom": 0.68, "mean_states_per_eV_per_atom_in_ranges_from_the_fermi_level": {"−1.5 to 0 eV": 1.12, "−0.3 to 0 eV": 0.82, "0 to 0.3 eV": 0.64, "0 to 1.5 eV": 0.64}, "shares_at_the_fermi_level_percent": {"Ir 5d": 61, "Pt 5d": 14, "Mn 3d": 13, "the rest": 11}, "states_at_the_fermi_level_per_eV_per_atom_of_its_element": {"Mn 3d": 0.36, "Ir 5d": 0.83, "Pt 5d": 0.38}}, "ground_state": {"method": "r²SCAN", "program": "our DFT code", "energy_above_hull_meV_per_atom": 97, "magnetic_order": "antiferromagnetic"}, "notes_on_the_results": {"notes": ["Within 1.5 eV of the Fermi level the density of states, per eV and atom and averaged over about 0.1 eV, is highest (1.46) at the lower end of that range. Within 1.5 eV of the Fermi level it is lowest (0.25) at the upper end of that range."]}, "run_times": {"this_property": ["Our DFT code, r²SCAN single point with density of states (8 atoms, 405 k-points, 2,601-point k-mesh for the density of states, spin-polarised): 29 s on 16 vCPUs (AMD EPYC)."]}}